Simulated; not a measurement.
{"formula": "CaGaGe", "space_group": "P6_3/mmc", "property": "electron–phonon coupling and superconductivity", "method": {"name": "Harmonic phonons and their coupling to the electrons by linear response in r²SCAN, without spin–orbit coupling, and then the isotropic Eliashberg equations, with an assumed μ* of 0.13, the conventional value (arXiv:cond-mat/9604124), which we take at the phonons' root mean square energy", "program": "dft", "known_error": "In our tests on 39 superconductors it gave 0.3 to 5.5 times the measured transition temperature, and typically 1.3 times, on 20 its λ was typically 1.5 times the value inferred from experiment, and a few metals that hardly superconduct, or don't, got transitions of up to 12 K."}, "notes": ["The mesh of phonons stands for a supercell 13 Å wide. The electrons' smearing of 0.4 eV, with which the phonons were calculated, can hide a weak charge-density wave. For the sums over the Fermi surface, the phonons and their coupling were interpolated onto a much denser mesh.", "Our own script gets the gap at 0 K, which is Δ and not 2Δ, from the isotropic transition by Mitrović's fit, the coherence length from that gap, and the penetration depth from λ and the plasma energy, as means over directions for a crystal without defects."], "caution": "Some of these results are doubtful; see the notes after them.", "structure": {"cell": {"a": 4.186, "c": 17.503}, "sites": [["Ca", "2a", 0, 0, 0], ["Ca", "2b", 0, 0, 0.25], ["Ga", "4f", "1/3", "2/3", 0.152], ["Ge", "4f", "1/3", "2/3", 0.6113]], "relaxed_in": "r²SCAN", "starting_structure": "a measured one from the Crystallography Open Database"}, "values": {"electron_phonon_coupling_lambda": 0.84, "lambda_by_the_element_that_moves": {"Ca": 0.19, "Ga": 0.43, "Ge": 0.21}, "three_lowest_branches_share_of_lambda_percent": 66, "most_strongly_coupled_share_of_the_zone_that_gives_half_of_lambda_percent": 28, "superconducting_temperature_K": 3.6, "superconducting_temperature_at_other_mu_star_K": {"0.10": 4.6, "0.16": 2.8}, "superconducting_temperature_anisotropic_K": 4.4, "superconducting_temperature_by_mcmillans_formula_K": 4.0, "superconducting_temperature_by_allen_and_dynes_formula_K": 4.1, "superconducting_gap_meV": 0.58, "gap_spread_percent": 98, "london_penetration_depth_nm": 120, "coherence_length_nm": 80, "sommerfeld_coefficient_with_phonon_enhancement_mJ_per_K2_per_mol_of_formula_units": 3.4, "states_of_both_spins_at_fermi_level_per_eV_per_atom": 0.26, "plasma_energy_eV": 2.2, "root_mean_square_fermi_speed_1e6_m_per_s": 0.41, "coupling_weighted_logarithmic_mean_phonon_energy_meV": 8.1, "coupling_weighted_root_mean_square_phonon_energy_meV": 12, "lambda_times_mean_square_phonon_energy_meV2": 120, "phonon_energy_below_which_half_of_lambda_lies_meV": 6.3, "highest_phonon_energy_meV": 31}, "ground_state": {"method": "r²SCAN", "program": "dft", "energy_above_hull_meV_per_atom": 0, "magnetic_order": "none"}, "notes_on_the_results": {"notes": ["The density of states is averaged over much less than 0.1 eV, and a mean over that range differs from it.", "The anisotropic transition temperature is from equations that let the gap vary over the Fermi surface, and follow the density of states away from the Fermi level. At a quarter of that temperature, the middle 90% of the states at the Fermi level have gaps of 0.18 to 0.78 meV, a spread of 98% of their mean. Those gaps fall into two groups, with about 20% of the states near 0.20 and the rest near 0.75 meV.", "With an eighth of the points on the mesh for the Fermi surface, λ comes out 17% lower, and the transition 1.3 K lower. The density of states on the mesh for the Fermi surface is 4% above the converged one, so λ is probably about as much too high. The figure that is given for the states at the Fermi level is the converged one, and not the mesh's. The phonons' own mesh wasn't refined. The phonons were calculated directly at none of the wavevectors that would double the primitive cell, so an instability there could be missed.", "The remaining notes are on the crystal's structure and ground state.", "Learned potentials relaxed some other structures of this formula and put them higher, and DFT didn't calculate them, so one may still be lower."]}, "run_times": {"this_property": ["r²SCAN single point, 2 runs (12 atoms): 7 s (72 k-points) and 14 s (432 k-points) on 4 vCPUs (AMD EPYC).", "r²SCAN relaxation (12 atoms, 243 k-points, 2 steps): 9 s on 16 vCPUs (AMD EPYC).", "r²SCAN DFPT electron–phonon coupling with its ground state, Boltzmann resistivity and Eliashberg equations (12 atoms, 243 k-points, 9-point q-mesh, 4,608-point fine k- and q-mesh): 56 min on 60 vCPUs (Intel Xeon).", "Together these used 56 vCPU-hours."]}}